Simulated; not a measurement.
{"formula": "PuOs2Si2", "space_group": "I4/mmm", "property": "orbital make-up of the electronic states", "method": {"name": "r²SCAN, with Löwdin's projections of the states", "program": "our DFT code", "known_error": "In our tests on 61 crystals, our DFT code and VASP agreed within 0.05 eV on a centre and 1 point on a share nine times in ten, but another choice of orbitals often changes a share by 10 to 60% of itself, and typically moves a centre by 0.1 eV, or by 0.3 for an early metal's d and 0.7 for a metal's p."}, "notes": ["Our DFT code projects the states on free atoms' orbitals, made orthogonal by Löwdin's method, and our own script averages over energy, so counts and shares are approximate.", "A shell's centre is the mean energy of the middle 80% of its filled states, over all its element's atoms, and its marks are the means around their 10% and 90% points. Its count includes its share of the bonds, so a formally empty shell has one too.", "Energies are from the Fermi level, and states are counted down to −12 eV, or −17 for Pu 6d and Si 3p. A shell may have gaps between its marks, so its centre is a mean and needn't be a level. Weight in a distant band can pull a mark far out, and the centre too.", "In reality the 5f states of Pu are much changed by spin–orbit coupling and by correlation, which are left out, so their figures are only a rough guide.", "Densities of states are of both spins, and are converged to about 5%, except beside narrow peaks and in dips. Those at the Fermi level are averaged over about 0.1 eV, so beside a steep edge they take in its tail.", "The rest of the states lies in shells that aren't named, such as most elements' outer s, or in no orbital, as between the atoms. Most metals' empty p shells aren't projected on, so their neighbours' counts and shares take in part of that weight.", "The d shell of Pu is wide enough to take in part of the neighbours' states, so its weight in the filled states and at the Fermi level can be too high.", "These states are calculated without spin–orbit coupling, which would split Os 5d.", "The remaining notes are on the crystal's structure and ground state.", "A partly filled 5f shell has several states in r²SCAN, and a calculation can end in one that is up to 0.1 eV per atom above the lowest, with another gap and another ranking of the magnetic orders. In our tests, r²SCAN's volumes for metals with moments on plutonium ran from 6% too small to 10% too large.", "The ground state's moments on plutonium are the spins alone, without the orbital moments that spin–orbit coupling brings. The real moments on plutonium, and their order, may be quite different, and in many such metals they vanish.", "DFT can miss strong correlation in the 5f bands of plutonium, so the real states at the Fermi level may be quite different.", "r²SCAN can give a metal moments that are too large, or that the real one lacks, and can choose the wrong order."], "structure": {"cell": {"a": 4.154, "c": 9.841}, "sites": [["Pu", "2a", 0, 0, 0], ["Os", "4d", 0, 0.5, 0.25], ["Si", "4e", 0, 0, 0.3699]], "relaxed_in": "r²SCAN", "starting_structure": "a calculated one from the Materials Project"}, "values": {"filled_shells": {"Pu 6d": {"electrons_per_atom": 2.5, "centre_eV": -3.48, "lower_mark_eV": -9.0, "upper_mark_eV": -0.4}, "Pu 5f": {"electrons_per_atom": 5.3, "centre_eV": -0.81, "lower_mark_eV": -1.9, "upper_mark_eV": -0.2}, "Os 5d": {"electrons_per_atom": 7.1, "centre_eV": -2.66, "lower_mark_eV": -5.6, "upper_mark_eV": -0.7}, "Si 3p": {"electrons_per_atom": 2.7, "centre_eV": -3.84, "lower_mark_eV": -6.5, "upper_mark_eV": -1.3}}, "states_at_the_fermi_level_per_eV_per_atom": 0.76, "mean_states_per_eV_per_atom_in_ranges_from_the_fermi_level": {"−1.5 to 0 eV": 1.38, "−0.3 to 0 eV": 1.0, "0 to 0.3 eV": 0.44, "0 to 1.5 eV": 0.55}, "shares_at_the_fermi_level_percent": {"Pu 5f": 35, "Os 5d": 34, "Pu 6d": 14, "Si 3p": 9, "the rest": 8}, "states_at_the_fermi_level_per_eV_per_atom_of_its_element": {"Pu 6d": 0.55, "Pu 5f": 1.34, "Os 5d": 0.65, "Si 3p": 0.17}}, "ground_state": {"method": "r²SCAN", "program": "our DFT code", "energy_above_hull_meV_per_atom": 0, "magnetic_order": "ferromagnetic"}, "notes_on_the_results": {"notes": ["Within 1.5 eV of the Fermi level the density of states, per eV and atom and averaged over about 0.1 eV, is highest (1.98) at −1.10 eV. It stays above half of that from −1.73 to −0.23 eV. Within 1.5 eV of the Fermi level it is lowest (0.34) at +0.30 eV."]}, "run_times": {"this_property": ["Our DFT code, r²SCAN single point with density of states (5 atoms, 9×9×9 k-mesh, 17×17×17 k-mesh for the density of states, spin-polarised): 20 s on 16 vCPUs (AMD EPYC)."]}}